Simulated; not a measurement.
{"material": "amorphous Si₉₃N₇ at 2.479 g/cm³", "family": "covalent amorphous films", "design": {"base": "Si", "second": "N", "second_percent": 7, "third": null, "third_percent": 0, "fourth": null, "fourth_percent": 0, "packing": 104}, "nominal_atomic_percent": {"N": 7.0, "Si": 93.0}, "method": "One cell of this glass, which learned potentials quenched from the melt and DFT then relaxed. One cell's values scatter about the glass's. Springs hindered gas molecules from forming while it was hot, and where there is Si they also hinder any O from bonding to C or H. The density is an input. So fast a quench leaves far more dangling bonds than a real film has, and the composition may really crystallise or unmix. VASP then calculated the cells in r²SCAN+rVV10 at one k-point, without spin. A cell counts as relaxed if no force is over 0.15 eV/Å. A learned potential proposes how the ions follow a strain or a field, and directions in which it slides are pinned. That can leave one cell's modulus a fifth too high. The moduli are Voigt's averages, an upper bound. Neighbours are counted within 0.4 Å of the sum of their covalent radii but not across four-membered rings, and their means are over the atoms other than hydrogen. The mean bond length averages each kind of bond's median, and leaves out bonds to hydrogen. The formation energy is from the elements' crystals and molecules, whose runs had their own cutoff and k-meshes, with no correction. The electrons' responses are plain r²SCAN's. The spectrum is of independent electrons on a finer mesh, with the empty bands raised by HSE06's shift. The index is at 633 nm, from ε∞ in a finite field, with that spectrum's dispersion. A defect's absorption can pull a cell's index below √ε∞.", "check_against_measurements": {"summary": "Against measurements on deposited films, at their measured densities, this method's mean error, and its root-mean-square error in a change, were: Young's modulus 15% high and 31% (9 cases, and 4 with no value); index 31% high and 76% (10 cases, and 7 with no value); dielectric constant κ 4% low and 23% (13 cases, and 1 with no value). Over amorphous materials of all sorts, they were 1% high and 2% for 50 bond lengths, and 1% high and 13% for 53 coordination numbers. The index did no better than predicting no change. No formation energy or thermal conductivity was compared.", "properties": {"Young's modulus": {"bar": "missed, with an error in a change of 31%, against a bar of 22% and 143% for predicting no change", "least_change_taken_as_resolved": "37%"}, "dielectric constant κ": {"bar": "missed, with an error in a change of 23%, against a bar of 15% and 40% for predicting no change", "least_change_taken_as_resolved": "27%"}, "mean bond length": {"bar": "missed, with an error in a change of 2.7% among films, against a bar of 2% and 22% for predicting no change", "least_change_taken_as_resolved": "4%"}, "mean coordination number": {"bar": "missed, with an error in a change of 13% (15% among films), against a bar of 10% and 69% for predicting no change", "least_change_taken_as_resolved": "17%"}}, "failed": {"refractive index": "an error in a change of 76%, against a bar of 3.5% and 18% for predicting no change"}}, "atoms_in_the_cell": {"N": 6, "Si": 92}, "density_g_per_cm3": 2.479, "youngs_modulus_gpa": 125.969, "mean_coordination": 3.918, "mean_bond_length_angstrom": 2.284, "formation_energy_ev_per_atom": 0.154, "pressure_gpa": 2.662, "bulk_modulus_gpa": 92.285, "shear_modulus_gpa": 49.497, "hse06_gap_between_levels_at_gamma_ev": 0.433, "failures": ["It gave no response to a field. The electrons didn't reach self-consistency."], "structure_from_the_learned_potential": {"cubic_cell_side_angstrom": 12.135, "positions_angstrom": {"N": [[0.107, 8.619, 2.241], [1.038, 7.914, 11.562], [5.482, 1.653, 7.261], [7.375, 1.119, 9.187], [2.967, 8.896, 1.546], [7.321, 3.64, 8.136]], "Si": [[8.05, 8.818, 7.127], [9.034, 3.668, 8.582], [5.58, 11.68, 2.377], [4.334, 5.181, 6.809], [10.203, 2.092, 7.215], [2.401, 1.105, 6.507], [4.37, 0.864, 0.853], [2.162, 8.127, 7.554], [9.077, 10.213, 11.019], [0.284, 10.606, 5.513], [8.888, 11.562, 4.356], [5.696, 7.082, 11.202], [0.686, 6.478, 10.599], [2.687, 8.165, 12.081], [4.488, 3.108, 10.013], [4.218, 0.504, 7.703], [6.363, 8.724, 3.257], [2.134, 6.856, 4.207], [10.247, 9.113, 7.914], [11.634, 10.245, 1.926], [6.624, 4.704, 6.93], [6.363, 1.555, 5.759], [9.185, 4.057, 4.573], [1.599, 5.012, 3.01], [3.224, 1.13, 9.757], [1.764, 8.684, 2.798], [11.652, 5.125, 1.927], [6.847, 3.588, 4.819], [7.983, 12.133, 2.281], [6.28, 6.533, 3.829], [5.021, 10.69, 6.678], [8.25, 5.131, 11.923], [1.594, 9.902, 8.927], [1.755, 1.756, 3.158], [2.742, 2.495, 1.202], [1.059, 2.037, 9.613], [9.911, 5.778, 8.197], [11.492, 0.75, 8.631], [6.048, 9.1, 0.136], [1.239, 3.44, 4.68], [4.6, 9.541, 1.886], [2.964, 0.271, 4.436], [9.354, 10.524, 1.166], [0.917, 11.687, 7.461], [11.227, 3.561, 5.725], [5.748, 2.286, 11.785], [9.773, 8.035, 4.236], [3.56, 4.59, 1.787], [6.275, 2.357, 8.621], [0.755, 7.021, 6.118], [6.793, 10.67, 10.723], [6.917, 3.704, 1.065], [11.285, 8.642, 5.886], [5.696, 4.511, 2.875], [0.893, 2.673, 11.834], [3.728, 6.042, 12.02], [0.19, 9.259, 10.752], [9.233, 7.013, 0.848], [3.423, 9.7, 10.417], [9.472, 1.531, 11.722], [5.034, 8.364, 9.364], [0.702, 11.132, 0.069], [11.658, 1.359, 2.691], [7.537, 6.358, 10.045], [9.108, 7.9, 10.867], [7.979, 9.47, 4.831], [8.58, 2.198, 1.605], [3.683, 6.672, 8.47], [8.459, 6.239, 4.732], [7.882, 8.746, 1.518], [10.999, 7.374, 2.357], [6.532, 10.026, 8.365], [8.059, 6.519, 7.023], [7.358, 0.817, 10.894], [10.909, 7.507, 9.517], [3.048, 11.716, 11.544], [2.616, 3.486, 6.575], [10.038, 11.139, 9.132], [11.602, 0.945, 0.368], [8.032, 11.953, 8.22], [3.651, 8.972, 5.976], [10.302, 3.297, 2.711], [11.157, 11.555, 3.843], [4.326, 6.832, 5.132], [1.35, 4.038, 8.466], [8.528, 0.79, 6.191], [2.749, 5.221, 10.008], [11.774, 4.654, 11.753], [5.243, 12.038, 4.646], [9.748, 3.673, 10.872], [11.897, 5.208, 7.184], [2.296, 10.194, 4.47]]}}, "structure_relaxed_by_dft": {"cubic_cell_side_angstrom": 12.135, "positions_angstrom": {"N": [[0.132, 8.623, 2.246], [1.0, 7.949, 11.573], [5.459, 1.649, 7.276], [7.378, 1.097, 9.171], [2.976, 8.921, 1.544], [7.285, 3.655, 8.187]], "Si": [[8.045, 8.832, 7.104], [9.015, 3.645, 8.59], [5.585, 11.658, 2.4], [4.327, 5.177, 6.817], [10.176, 2.094, 7.215], [2.385, 1.126, 6.504], [4.385, 0.853, 0.891], [2.089, 8.139, 7.524], [9.101, 10.277, 11.042], [0.273, 10.596, 5.519], [8.883, 11.562, 4.372], [5.708, 7.048, 11.109], [0.642, 6.505, 10.618], [2.68, 8.174, 12.078], [4.508, 3.083, 10.038], [4.181, 0.506, 7.723], [6.371, 8.69, 3.231], [2.135, 6.848, 4.202], [10.241, 9.09, 7.896], [11.651, 10.255, 1.935], [6.609, 4.713, 6.95], [6.34, 1.552, 5.771], [9.167, 4.021, 4.55], [1.614, 5.025, 2.958], [3.21, 1.123, 9.789], [1.793, 8.694, 2.822], [11.652, 5.115, 1.918], [6.824, 3.58, 4.828], [7.979, 0.0, 2.307], [6.278, 6.505, 3.814], [4.978, 10.691, 6.729], [8.314, 5.083, 11.975], [1.565, 9.926, 8.912], [1.768, 1.753, 3.163], [2.751, 2.497, 1.195], [1.048, 2.053, 9.631], [9.819, 5.756, 8.184], [11.466, 0.783, 8.661], [6.105, 9.042, 0.087], [1.224, 3.47, 4.637], [4.642, 9.509, 1.825], [2.977, 0.276, 4.445], [9.368, 10.552, 1.183], [0.872, 11.726, 7.452], [11.201, 3.552, 5.711], [5.762, 2.249, 11.804], [9.749, 8.037, 4.207], [3.581, 4.594, 1.771], [6.251, 2.342, 8.643], [0.713, 6.986, 6.092], [6.8, 10.646, 10.692], [6.926, 3.688, 1.07], [11.262, 8.62, 5.859], [5.701, 4.491, 2.867], [0.902, 2.706, 11.852], [3.752, 6.049, 12.006], [0.195, 9.341, 10.789], [9.269, 7.007, 0.865], [3.39, 9.726, 10.417], [9.484, 1.485, 11.705], [4.954, 8.365, 9.355], [0.726, 11.178, 0.102], [11.665, 1.353, 2.707], [7.739, 6.459, 10.183], [9.398, 8.011, 10.94], [7.968, 9.477, 4.808], [8.583, 2.174, 1.586], [3.604, 6.69, 8.435], [8.466, 6.213, 4.699], [7.91, 8.748, 1.513], [11.039, 7.363, 2.392], [6.494, 9.951, 8.378], [8.042, 6.53, 6.955], [7.372, 0.794, 10.886], [10.948, 7.417, 9.403], [3.056, 11.723, 11.585], [2.594, 3.502, 6.538], [10.085, 11.109, 9.134], [11.607, 0.977, 0.381], [8.094, 11.963, 8.215], [3.636, 8.969, 5.982], [10.306, 3.282, 2.694], [11.149, 11.553, 3.85], [4.324, 6.824, 5.129], [1.356, 4.042, 8.453], [8.501, 0.809, 6.172], [2.644, 5.329, 10.025], [11.745, 4.662, 11.725], [5.253, 11.994, 4.681], [9.751, 3.618, 10.852], [11.858, 5.188, 7.204], [2.295, 10.208, 4.483]]}}, "run_times": ["melt and quenches on learned NEPs in LAMMPS, and an anneal on PET-MAD-S 1.6, 6 runs (98 to 104 atoms): 4,219 to 4,647 s each on 4 vCPUs (AMD EPYC).", "r²SCAN+rVV10 relaxation in VASP, 6 runs (98 to 104 atoms): 282 to 1,615 s each on 16 vCPUs (AMD EPYC, Intel Xeon).", "r²SCAN response to a field in VASP (104 atoms): 1,263 s on 16 vCPUs (Intel Xeon).", "r²SCAN+rVV10 force constants in VASP (104 atoms): 1,137 s on 16 vCPUs (AMD EPYC).", "r²SCAN+rVV10 elastic constants in VASP, 6 runs (98 to 104 atoms): 795 to 2,096 s each on 16 vCPUs (AMD EPYC, Intel Xeon).", "HSE06 levels in VASP, 4 runs (98 to 104 atoms): 75 to 192 s each on 16 vCPUs (AMD EPYC).", "r²SCAN optical spectrum in VASP, 4 runs (98 to 104 atoms): 340 to 812 s each on 16 vCPUs (AMD EPYC).", "r²SCAN response to a field in VASP, with no result, 3 runs: 105 to 6,595 s each on 16 vCPUs (AMD EPYC)."]}